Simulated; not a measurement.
{"formula": "SrEuH2Br2", "space_group": "P4mm", "property": "relaxed structure and formation energy", "method": {"name": "r²SCAN", "program": "dft", "known_error": "On oxides and halides in our tests, it missed measured formation enthalpies by 0.07 eV per atom and volumes by 1% on average. Its competing phases and elements may have used any of our builds. Put on one zero, their energies agreed within 0.13 meV per atom in nine of ten, but about one magnetic run in fifty ended in another state."}, "notes": ["A learned potential took the relaxation's first steps, and DFT finished it. No distortion of lower symmetry was looked for, except any that an order of spins or orbitals brings, so the crystal may be unstable against one.", "The hull is built from a list of measured and predicted phases of these elements, in the same method. Most of those were relaxed by a learned potential and then loosely by DFT, which in a few left the potential's cell as it was.", "The formation energy leaves out zero-point energy, which matters with so much hydrogen.", "A label such as Br1 counts that element's sites, in the structure's order.", "Our list of phases has no other structure of this formula, so none was compared.", "r²SCAN can make the volume of a compound of divalent Eu 5% too small.", "r²SCAN can choose the wrong magnetic order, or give one to a crystal that really has none."], "caution": "Some of these results are doubtful; see the notes after them.", "structure": {"cell": {"a": 4.18, "c": 7.31}, "sites": [["Sr", "1a", 0, 0, 0], ["Eu", "1b", 0.5, 0.5, 0.3721], ["H", "2c", 0.5, 0, 0.1894], ["Br", "1a", 0, 0, 0.5305], ["Br", "1b", 0.5, 0.5, 0.8368]], "relaxed_in": "r²SCAN", "before_relaxation": {"source": "a calculated one from the Open Quantum Materials Database", "space_group": "P4mm", "cell": {"a": 4.161, "c": 7.176}, "sites": [["Sr", "1a", 0, 0, 0], ["Eu", "1b", 0.5, 0.5, 0.3716], ["H", "2c", 0.5, 0, 0.1871], ["Br", "1a", 0, 0, 0.5199], ["Br", "1b", 0.5, 0.5, 0.8292]]}}, "values": {"formation_energy_eV_per_atom": -1.583, "energy_above_hull_meV_per_atom": 2, "cohesive_energy_eV_per_atom": 3.47, "band_gap_eV": 0.96, "gap_is_direct": false, "least_direct_gap_eV": 1.0, "density_g_per_cm3": 5.22, "volume_Å3_per_atom": 21.29, "magnetic_order": "ferromagnetic", "kind_of_order_is_decided_in_this_method": false, "net_moment_μB_per_formula_unit": 7.0, "dimensions_of_bonding": 3, "is_polar": true, "nearest_neighbours_Å": {"Eu–H": 2.48, "Sr–H": 2.51, "Eu–Br": 3.17, "Sr–Br": 3.19}, "neighbours": {"Sr": "4 H at 2.51 Å and 5 Br (4 at 3.19 and 1 at 3.43 Å) [1 more Br at 3.88 Å]", "Eu": "4 H at 2.48 Å and 5 Br (4 at 3.17 and 1 at 3.40 Å) [1 more Br at 3.91 Å]", "H": "2 Eu at 2.48 Å and 2 Sr at 2.51 Å", "Br1": "4 Eu at 3.17 Å and 1 Sr at 3.43 Å", "Br2": "4 Sr at 3.19 Å and 1 Eu at 3.40 Å"}, "lowest_mixture_of_other_formulas": [{"formula": "EuHBr", "space_group": "P4/nmm", "share_of_atoms": 0.5, "formation_energy_eV_per_atom": -1.562, "structure_is_by_analogy": true}, {"formula": "SrHBr", "space_group": "P4/nmm", "share_of_atoms": 0.5, "formation_energy_eV_per_atom": -1.609, "structure_is_from": "the Materials Project"}], "energy_above_that_mixture_meV_per_atom": 2}, "notes_on_the_results": {"notes": ["Through its 4 H and 5 Br, Sr shares faces with 4 Sr, edges with 8 Eu, and corners with 4 Sr. Through its 4 H and 5 Br, Eu shares faces with 4 Eu, edges with 8 Sr, and corners with 4 Eu.", "The formation energy is relative to fcc Sr (ferromagnetic in r²SCAN, unlike the real metal; the moments lower that metal by about 8 meV per Sr atom), distorted bcc Eu (antiferromagnetic in r²SCAN), H₂ molecules and solid Br₂.", "The magnetic order is undecided, since the lowest states are too close to rank with confidence.", "The gap depends on the order: in r²SCAN and on the same k-points, another state, with opposed spins and no net moment, has a gap that is 0.08 eV wider.", "The band gap is indirect, from X to Z. Both edges of the gap belong to the majority spin. The least direct gap within one spin lies at Z. r²SCAN puts europium's filled 4f states too high, so the real gap may be much wider than r²SCAN's."]}, "run_times": {"relaxation_and_ground_state": ["The learned potential PET-OMat, first guess at the structure, which DFT may not use (6 atoms): 13 s on 4 vCPUs (AMD EPYC).", "r²SCAN single point, 12 runs (spin-polarised): from 5 s (6 atoms, 64 k-points, light settings) to 26 s (6 atoms, 294 k-points) on 4 vCPUs, summing to 2.8 min.", "r²SCAN single point (24 atoms, 100 k-points, spin-polarised): 35 s on 16 vCPUs (Intel Xeon).", "r²SCAN relaxation (6 atoms, 150 k-points, spin-polarised, 5 steps): 14 s on 4 vCPUs (Intel Xeon).", "r²SCAN single point with band energies (6 atoms, 400 k-points, bands at 109 k-points, spin-polarised): 10 s on 16 vCPUs (Intel Xeon).", "r²SCAN single point with band energies, 2 runs (6 atoms, 400 k-points, spin-polarised): 17 s (bands at 21 k-points) and 18 s (bands at 11 k-points) on 4 vCPUs (Intel Xeon).", "Together these used 27 vCPU-minutes."]}}